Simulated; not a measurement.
{"formula": "SrNiTeO6", "space_group": "P312", "property": "lattice thermal conductivity", "of": {"temperature_K": 600}, "method": {"name": "the phonons' Boltzmann equation with three-phonon, four-phonon and isotope scattering, and wave-like tunnelling between branches, on forces from r²SCAN+U", "program": "The DFT code, phono3py 4.13 and FourPhonon 1.3, with our own scripts for the force constants", "known_error": "In our test of r²SCAN near 300 K on 44 crystals that are bonded in three dimensions, it lay typically 13% above single crystals' measured values and 50% above polycrystals', and one in ten was off by a factor of 2."}, "notes": ["The crystal is taken as perfectly ordered, and any mixing of its elements on one kind of site, as in a solid solution, would usually lower the conductivity, and greatly if their masses differ widely.", "The conductivity is a mean over directions, for the perfect lattice as it is at 0 K, whether or not that survives to this temperature.", "The force constants were fitted to the forces in 158 randomly displaced supercells, with Born charges found by perturbation theory with r²SCAN+U.", "The strongest bonds set the cubic forces' share, which says little of a loosely held atom.", "The carriers' medians are weighted by the heat that each mode carries, and that of the free path needn't be the product of the other two. These medians follow whichever modes still carry the heat, so more scattering can raise them.", "The carriers' speed along a direction is only its part that way, and the figures that name no direction are of the mean.", "Branches are counted from the lowest at each wavevector.", "The phonons' mesh has 1,089 wavevectors, and a listed mode's share of the heat is that of all its equivalent wavevectors together. The modes nearest Γ also stand for the longer waves that the mesh misses, so their shares, and those of the lowest frequencies, depend on the mesh.", "Tunnelling between branches is in the conductivity, and is left out of the shares of the heat and of the medians.", "Wavevectors q are in the reciprocal axes of the conventional cell.", "The values leave out spin–orbit coupling.", "The remaining notes are on the crystal's structure and ground state.", "In a compound of low-spin Fe, Co or Ni without moments, the gap in r²SCAN+U can be too wide as well as too narrow."], "values": {"conductivity_W_per_m_K": 5.0, "conductivity_by_axis_W_per_m_K": {"a": 6.1, "b": 6.1, "c": 2.9}, "isotopically_pure_conductivity_W_per_m_K": 5.1, "conductivity_in_100_nm_grains_W_per_m_K": 4.0, "conductivity_by_axis_within_one_100_nm_grain_W_per_m_K": {"a": 4.8, "b": 4.8, "c": 2.2}, "frequency_below_which_heat_is_carried_in_100_nm_grains_cm-1": {"50%": 90, "90%": 268}, "percent_of_heat_by_the_lowest_three_branches_in_100_nm_grains": 68, "lattice_thermal_diffusivity_mm2_per_s": 1.8, "isochoric_heat_capacity_MJ_per_m3_K": 2.86, "heat_carriers": {"median_free_path_nm": 14, "median_speed_km_per_s": 2.9, "median_lifetime_ps": 5.4, "percent_of_heat_capacity_that_carries_half_the_heat": 2.0}, "heat_carriers_along_the_best_direction": {"median_speed_km_per_s": 2.4, "median_lifetime_ps": 5.1, "percent_of_heat_capacity_that_carries_half_the_heat": 1.3}, "heat_carriers_along_the_worst_direction": {"median_speed_km_per_s": 2.0, "median_lifetime_ps": 6.4, "percent_of_heat_capacity_that_carries_half_the_heat": 0.6}, "frequency_below_which_heat_is_carried_cm-1": {"50%": 79, "90%": 215}, "percent_of_heat_by_frequency_cm-1": {"0 to 50": 24, "50 to 100": 41, "100 to 150": 13, "150 to 200": 8, "200 to 250": 5, "250 to 300": 2, "300 to 350": 4, "over 350": 3}, "percent_of_heat_by_branch": {"1": 19, "2": 24, "3": 31, "4": 3, "5": 1, "6": 5, "7 to 27": 16}, "modes_that_carry_the_most_heat": [{"branch": 3, "at": "q = (1/11, 0, 0)", "equivalent_wavevectors": 6, "frequency_cm-1": 47, "speed_km_per_s": 6.7, "lifetime_ps": 30, "percent_of_heat": 9.3}, {"branch": 3, "at": "q = (1/11, 0, 1/9)", "equivalent_wavevectors": 12, "frequency_cm-1": 56, "speed_km_per_s": 6.0, "lifetime_ps": 6.7, "percent_of_heat": 3.0}, {"branch": 2, "at": "q = (1/11, 0, 1/9)", "equivalent_wavevectors": 12, "frequency_cm-1": 32, "speed_km_per_s": 3.4, "lifetime_ps": 18, "percent_of_heat": 2.6}, {"branch": 3, "at": "q = (0, 0, 1/9)", "equivalent_wavevectors": 2, "frequency_cm-1": 34, "speed_km_per_s": 4.9, "lifetime_ps": 40, "percent_of_heat": 2.5}, {"branch": 3, "at": "q = (1/11, 1/11, 0)", "equivalent_wavevectors": 6, "frequency_cm-1": 79, "speed_km_per_s": 6.1, "lifetime_ps": 11, "percent_of_heat": 2.1}, {"branch": 1, "at": "q = (1/11, 0, 1/9)", "equivalent_wavevectors": 12, "frequency_cm-1": 31, "speed_km_per_s": 3.5, "lifetime_ps": 12, "percent_of_heat": 2.0}, {"branch": 3, "at": "q = (2/11, 0, 1/9)", "equivalent_wavevectors": 12, "frequency_cm-1": 95, "speed_km_per_s": 5.5, "lifetime_ps": 6.2, "percent_of_heat": 1.8}, {"branch": 2, "at": "q = (1/11, 1/11, 0)", "equivalent_wavevectors": 6, "frequency_cm-1": 44, "speed_km_per_s": 3.6, "lifetime_ps": 20, "percent_of_heat": 1.4}], "heat_capacity_weighted_anharmonic_linewidth_percent_of_frequency": 1.7, "cubic_forces_at_classical_thermal_displacements_percent_of_harmonic": 19, "four_phonon_percent_of_heat_carrying_phonons_scattering": 9, "tunnelling_percent_of_conductivity": 5}, "structure": {"cell": {"a": 5.012, "c": 5.459}, "sites": [["Sr", "1a", 0, 0, 0], ["Ni", "1d", "1/3", "2/3", 0.5], ["Te", "1f", "2/3", "1/3", 0.5], ["O", "6l", 0.0079, 0.3811, 0.6956]], "relaxed_in": "r²SCAN+U (U = 2.4 eV on Ni)", "starting_structure": "a calculated one from the Alexandria database"}, "ground_state": {"method": "r²SCAN+U", "program": "dft", "energy_above_hull_meV_per_atom": 5, "magnetic_order": "none"}, "notes_on_the_results": {"notes": ["The conductivity would be 11% higher without four-phonon scattering, and unchanged in the relaxation-time approximation.", "Our own correction for the longest sound waves, which phono3py's mesh samples poorly, gives 9% of the conductivity.", "The grains' walls are taken to scatter every phonon. The conductivity in grains includes 0.24 W/(m K) of tunnelling, which was calculated again with the walls' scattering added to the modes' widths. The values by axis within one grain include tunnelling.", "Tunnelling isn't calculated again for the mean values without four-phonon scattering and with one isotope of each element, but is held at 0.23 W/(m K).", "By the fitted force constants, the lowest optical mode at Γ is 126 cm⁻¹, moving the atoms mostly perpendicular to c, with 76% of its kinetic energy on Sr and 11% on Te; and the lowest mode of the waves that double the cell, at L, is 63 cm⁻¹, moving the atoms mostly perpendicular to c, with 42% of its kinetic energy on Sr, 26% on Te and 23% on O. A mode can be low because its atoms are heavy, so these shares needn't show which atom is held most loosely.", "A separate calculation of its harmonic spectrum, by frozen waves, found no imaginary mode at its own wavevectors."]}, "run_times": {"this_property": ["Drawing of randomly displaced supercells: 1 s on 4 vCPUs (AMD EPYC).", "r²SCAN+U single point, 88 runs: from 8 s (45 atoms, 12 k-points) to 20 s (45 atoms, 3×3×3 k-mesh) on 16 vCPUs (AMD EPYC), summing to 17 min.", "r²SCAN+U single point, 74 runs: from 9 s (27 atoms, 12 k-points) to 29 s (36 atoms, 16 k-points) on 4 vCPUs (AMD EPYC), summing to 26 min.", "r²SCAN+U DFPT permittivity and Born charges with their ground state (9 atoms, 150 k-points, further k-points of its own for the field's response): 13 s on 16 vCPUs (AMD EPYC).", "phono3py and FourPhonon, phonon Boltzmann transport with three-phonon scattering and randomly sampled four-phonon processes, after a fit of force constants to given forces (9 atoms, 1,089 three-phonon q-points): 3.8 min on 16 vCPUs (Intel Xeon).", "Together these used 7.4 vCPU-hours."]}}